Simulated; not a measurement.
{"formula": "Sr2Pd4GaSb3", "space_group": "P-4m2", "property": "Mössbauer parameters", "of": {"nucleus": "121Sb"}, "method": {"name": "r²SCAN", "program": "dft", "known_error": "In our tests its isomer shifts missed 16 measured ones by 0.5 mm/s on average, and its quadrupole couplings missed 83 measured ones of various elements, three of them Sb's, by 10% in the median."}, "notes": ["The parameters are for atoms at rest. Velocities are for the γ ray of 37.13 keV. The coupling is eQVzz, for the ground level's tabulated quadrupole moment Q of −543 mb (Stone, IAEA, INDC(NDS)-0833, 2021). A site's number counts its element's sites in the structure's order.", "The isomer shift is against InSb, from the density at the nucleus by a straight line that is fitted to the measured shifts of 16 sites. In our tests that line put InSb itself at +0.47 mm/s, and not at zero. How well it ranks similar crystals hasn't been tested.", "Spin–orbit coupling is left out, which can move the gradients at and beside Sb. In our tests it moved some heavy elements' by next to nothing, and Bi's in Bi₂Se₃ by over half."], "values": {"sites": {"Sb1": {"isomer_shift_mm_per_s": 0.93, "quadrupole_coupling_mm_per_s": 5.88, "Vzz_1e21_V_per_m2": -13.4, "asymmetry": 0, "Vzz_axis": "along c"}, "Sb2": {"isomer_shift_mm_per_s": 1.32, "quadrupole_coupling_mm_per_s": -2.06, "Vzz_1e21_V_per_m2": 4.69, "asymmetry": 0.45, "Vzz_axis": "along c (towards a neighbouring Pd)"}}, "mean_isomer_shift_mm_per_s": 1.19}, "structure": {"cell": {"a": 4.577, "c": 10.717}, "sites": [["Sr", "2g", 0, 0.5, 0.2486], ["Pd", "1a", 0, 0, 0], ["Pd", "1b", 0.5, 0.5, 0], ["Pd", "2g", 0, 0.5, 0.6218], ["Ga", "1c", 0.5, 0.5, 0.5], ["Sb", "1d", 0, 0, 0.5], ["Sb", "2g", 0, 0.5, 0.8693]], "relaxed_in": "r²SCAN", "starting_structure": "a calculated one from the Alexandria database"}, "ground_state": {"method": "r²SCAN", "program": "dft", "energy_above_hull_meV_per_atom": 24, "magnetic_order": "none"}, "notes_on_the_results": {"notes": ["By Löwdin's projections, Sb1's valence shell holds 1.49 s and 3.39 p electrons, of which the p orbital along the axis of Vzz holds 1.25 electrons, and the two across it 1.07 each on average; Sb2's valence shell holds 1.50 s and 3.54 p electrons, of which the p orbital along the axis of Vzz holds 1.13 electrons, and the two across it 1.21 each on average. These counts move charge from anions to cations, so they compare only between sites with like neighbours, and to about 0.03 electron. In our tests an imbalance of under 0.2 electron followed the gradient poorly. In a few test crystals an s electron was worth about −19 mm/s of shift, and a p electron +1."]}, "run_times": {"this_property": ["r²SCAN single point with electric field gradients (10 atoms, 1,690 k-points): 36 s on 16 vCPUs (AMD EPYC).", "r²SCAN single point with electric field gradients (10 atoms, 784 k-points): 53 s on 4 vCPUs (AMD EPYC).", "r²SCAN single point (10 atoms, 384 k-points): 46 s on 4 vCPUs (AMD EPYC).", "Together these used 16 vCPU-minutes."]}}